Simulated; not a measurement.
{"step": "Si2H6* + F* → SiH3SiH2* + HF*", "face": "NbSi₂(10-12)", "about": "Part of a network of reactions for the thermal atomic layer deposition of NbSi2 on itself. The slab was cut from the crystal at rev-vdW-DF2's lattice (a = 4.810, c = 6.607 Å), and is 7.6 Å thick, with its lowest 52% of atoms held and Si outermost. In rev-vdW-DF2 it had the lowest surface energy, by only 1 to 3%, of 24 endings of 6 low-index faces that aren't polar, each in its smallest cell, at chemical potentials midway between those of the film's equilibria with its two neighbouring solids. In rev-vdW-DF2's tests of this slab with Cl, CO and an adatom, a finer k-mesh than the energies' moved an energy of adsorption by up to 0.006 eV (0.5%), a wider cell (where the site was the same) by 0.01 eV (1.0%), and more held layers by 0.03 eV (2.5%), where the percentages are of those energies' mean size.", "method": "Plane-wave PAW DFT in our DFT code. rev-vdW-DF2 made the structures and vibrations, from starts that learned potentials proposed, and r²SCAN+rVV10, optB88-vdW and RPBE are single points on those structures. optB88-vdW is close kin to rev-vdW-DF2, so their agreement shows little, and RPBE has no dispersion, so it binds large fragments too weakly. A star marks what is adsorbed. Each fragment is alone in its cell on a clean face, where a film that grows is crowded and rough. Energies are electronic, with no zero-point energy unless they say so. The slab is Nb27Si60, with its lowest 45 atoms held, in a cell of 1.53 nm² by 25 Å, with a dipole correction. Its k-mesh is 2×2 shifted for structures and 3×3 shifted for energies, which are extrapolated from a Gaussian smearing of 0.2 eV. Each energy had a search for lower electronic states. rev-vdW-DF2's also tested for a magnet, and the other methods have spin only where it found one. Wavenumbers are with the slab held still, so by the reduced mass the stretch of a bond to one of its atoms is too low, by up to about half where that atom is much the lighter. Reactants and products are each at their lowest found, and apart, from runs that aren't among those timed here. For a metal complex that any cycle doses, a whole silane, H2, O2, O3 and N2O, that is only among the forms in which it lands from the gas. Atoms count as bonded within 1.22 times the sum of their covalent radii plus 0.1 Å, and hollows of different stacking aren't told apart.", "search": "The learned potential PET-MAD began 18 scans and 40 guesses with the bonds half made, and refined the lowest, which it also tried at 24 other places. Another learned potential climbed from 32 copies of the lowest tops. DFT tried 3 of the lowest paths, and a lower one may exist. Moves between sites and conformers are taken to be faster than the step. One calculator jumped between all these structures, which is the likely cause of any warning on its trajectory's energy.", "known_errors": ["Against 15 barriers of small molecules on Ru, Rh, Ir and NiAl, derived from measurements (three are those of functionals that match molecular beams, one of them RPBE), the mean absolute error was 0.41 eV (46% of the mean size) in rev-vdW-DF2, 0.50 (55%) in r²SCAN+rVV10, 0.35 (39%) in optB88-vdW and 0.16 (18%) in RPBE. On average rev-vdW-DF2 put the 7 from the gas 0.56 eV (77%) too low, the 5 splittings on the surface 0.29 eV (31%) too low and the 3 recombinations 0.28 eV (22%) too high. In rev-vdW-DF2, 29 differences between them of over 0.2 eV (0.87 on average) were 58% off, and 86% had the right sign. So rev-vdW-DF2 missed our pass mark (0.2 eV and 25%, with differences under 50% off and 85% right in sign). RPBE met it. Trends between faces are barely tested. No measured case had a halogen, a precursor or a large ligand, or was on Mo or a silicide.", "A random 162 steps were searched again on PET-MAD alone, about three times as hard and from another seed. In rev-vdW-DF2 its top was over 0.1 eV lower (about 14% of a typical barrier) in 24, and that much higher in 11. Only 10 of the lower ones were converged saddles that lead to the products, and those were at most 0.5 eV lower.", "As a test of the program alone, VASP made r²SCAN+rVV10 single points on the same structures for 1099 steps of smaller fragments without spin. Its barriers differed from our DFT code's by a mean 0.004 eV (0.6% of their mean size), and by at most 0.03."], "outcome": "The top is a saddle that was converged on DFT's forces, with a negative curvature along its mode. DFT relaxations from its two sides gave the structures before and after it. Those could stop at 0.05 eV/Å, so either may be a shelf and no true minimum.", "top_above_the_reactants_eV": {"rev-vdW-DF2": 1.51, "r²SCAN+rVV10": 1.66, "optB88-vdW": 1.59, "RPBE": 1.4, "range": "0.26 eV, 17% of their mean size (0.15 eV without RPBE)"}, "reaction_energy_eV": {"rev-vdW-DF2": 0.49, "r²SCAN+rVV10": 0.51, "optB88-vdW": 0.76, "RPBE": 0.42, "range": "0.34 eV, 62% of their mean size (0.27 eV without RPBE)", "signs": "agree"}, "rates": {"about": "By transition-state theory, at kT/h over the highest in free energy of the top and the two sides, with no tunnelling, diffusion or count of equivalent paths. Where two fragments meet, a constant is per site, and is to be multiplied by both coverages. The adsorbate's atoms vibrate harmonically on a rigid slab, with imaginary modes and those under 50 cm⁻¹ raised to that, which understates the entropy of what is loosely bound.", "°C": [200, 300, 400], "forward": {"rev-vdW-DF2_zero_point_change_to_the_top_eV": -0.08, "rev-vdW-DF2_prefactor_over_the_top_at_300_°C_per_s": "3.4e+13", "log10_rate_constant_per_s": {"rev-vdW-DF2": [-1.7, 1.0, 2.9], "r²SCAN+rVV10": [-3.4, -0.4, 1.8], "optB88-vdW": [-2.6, 0.3, 2.3], "RPBE": [-0.6, 1.9, 3.7], "range": [2.8, 2.3, 1.9], "range_without_RPBE": [1.7, 1.4, 1.1]}}, "backward": {"rev-vdW-DF2_zero_point_change_to_the_top_eV": -0.08, "rev-vdW-DF2_prefactor_over_the_top_at_300_°C_per_s": "1.3e+13", "log10_rate_constant_per_s": {"rev-vdW-DF2": [3.0, 4.8, 6.1], "r²SCAN+rVV10": [1.6, 3.6, 5.1], "optB88-vdW": [5.1, 6.5, 7.5], "RPBE": [3.5, 5.2, 6.4], "range": [3.5, 2.9, 2.4], "range_without_RPBE": [3.5, 2.9, 2.4]}}}, "in_rev-vdW-DF2": {"apart": {"Si2H6*": "Si to 2 Nb and 1 Si; H to 1 Nb (×2)", "F*": "F to 1 Nb and 1 Si", "HF*": "no bond to the slab", "SiH3SiH2*": "Si to 1 Nb and 2 Si; H to 1 Nb (×3); Si to 2 Nb and 2 Si"}, "along_the_path": {"before": {"eV_against_the_top_on_the_structures_mesh": -1.55, "parting_Si1–H4_Å": 1.75, "forming_H4–F9_Å": 2.46, "bonded": "Si to 2 Nb and 1 Si; H to 1 Nb (×2); F to 1 Si"}, "top": {"eV_against_the_top_on_the_structures_mesh": 0.0, "parting_Si1–H4_Å": 2.2, "forming_H4–F9_Å": 1.12, "bonded": "Si to 2 Nb and 1 Si; H to 1 Nb; F to 1 Si"}, "after": {"eV_against_the_top_on_the_structures_mesh": -0.53, "parting_Si1–H4_Å": 3.33, "forming_H4–F9_Å": 0.95, "bonded": "Si to 2 Nb and 1 Si; H to 1 Nb"}}, "at_the_top": {"bonds_to_the_slab_Å": {"Si1–Nb(s)": [2.67, 2.85], "Si1–Si(s)": [2.77], "H2–Nb(s)": [1.92], "F9–Si(s)": [1.98]}, "own_bonds_Å": {"Si1–H2": 1.66, "Si1–H3": 1.53, "Si1–Si5": 2.38, "Si5–H6": 1.5, "Si5–H7": 1.49, "Si5–H8": 1.5, "H4–F9": 1.12}, "bader_charge_e": -0.78, "bader_charges_e": {"Si1": 0.78, "H2": -0.58, "H3": -0.63, "H4": 0.39, "Si5": 1.96, "H6": -0.64, "H7": -0.65, "H8": -0.64, "F9": -0.77}, "work_function_eV": {"clean": 4.98, "with_it": 4.89}, "d_band_centre_of_the_bonded_atoms_when_clean_eV": 0.62, "largest_move_of_a_slab_atom_Å": 0.16, "wavenumbers_cm-1": "580i 50 56 96 113 133 162 193 219 365 411 451 462 505 638 662 692 835 907 911 1009 1222 1423 1933 2135 2150 2164", "structure_Å": "Si1 0.00 0.00 1.25; H2 0.78 -1.46 1.18; H3 -1.28 -0.62 1.80; H4 0.04 2.19 1.01; Si5 1.00 0.62 3.32; H6 -0.03 1.39 4.07; H7 2.23 1.45 3.17; H8 1.34 -0.62 4.08; F9 0.22 3.23 1.38; Nb(s) -0.09 1.15 -1.16; Nb(s) 1.27 -1.68 -0.67; Si(s) 2.35 0.71 -0.03; Si(s) 0.77 3.70 -0.47"}}, "run_times": ["a search for a fragment's poses with the learned potential PET-MAD (95 atoms): 325 s on 16 vCPUs (AMD EPYC).", "a search for a step's saddles with the learned potential PET-MAD (96 atoms): 1,782 s on 16 vCPUs (AMD EPYC).", "rev-vdW-DF2 search for a saddle and its ends in our DFT code, with the learned potential PET-MAD choosing the steps, 2 runs (96 atoms): 879 to 1,323 s each on 16 vCPUs (AMD EPYC).", "rev-vdW-DF2 relaxation of a slab in our DFT code (87 atoms): 33 s on 16 vCPUs (AMD EPYC).", "rev-vdW-DF2 single point on a slab in our DFT code, with a search for lower electronic states, 3 runs (87 to 96 atoms): 16 to 290 s each on 16 vCPUs (AMD EPYC).", "r²SCAN+rVV10 single point on a slab in our DFT code, with a search for lower electronic states, 2 runs (87 to 96 atoms): 89 to 196 s each on 16 vCPUs (AMD EPYC).", "optB88-vdW single point on a slab in our DFT code, with a search for lower electronic states, 2 runs (87 to 96 atoms): 48 to 59 s each on 16 vCPUs (AMD EPYC).", "RPBE single point on a slab in our DFT code, with a search for lower electronic states, 2 runs (87 to 96 atoms): 24 to 58 s each on 16 vCPUs (AMD EPYC).", "searches for saddles and their ends with a learned potential, and not DFT (96 atoms): 20 s on one shared H100.", "rev-vdW-DF2 force constants of an adsorbate by finite differences in our DFT code, 2 runs (96 atoms): 422 to 494 s each on 16 vCPUs (AMD EPYC)."]}